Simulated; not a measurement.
{"formula": "Ni31Si12", "space_group": "P321", "property": "the elastic constants, and the bulk, shear and Young's moduli", "method": {"name": "small strains, starting from the crystal as relaxed in optB86b-vdW", "program": "VASP 6.6.1", "run_in": "optB86b-vdW", "as_run": ["VASP strained the relaxed crystal, in optB86b-vdW."], "in_general": "The cell is strained slightly along each independent direction, its atoms are relaxed, and the elastic constants are read from the stresses, in the ground state's own method and magnetic order. The moduli are Hill's means for a dense polycrystal at 0 K. They say how a perfect crystal gives at first, and nothing of when it yields or breaks. Our DFT code, VASP or ABINIT gives the forces and stresses, and our own scripts fit the constants to them. Outside our DFT code they also relax the atoms, and they correct VASP's stress for its cutoff."}, "notes": ["VASP strained the relaxed crystal, in optB86b-vdW."], "structure": {"cell": {"a": 6.638, "c": 12.22}, "sites": [["Ni", "1a", 0, 0, 0], ["Ni", "2c", 0, 0, 0.4028], ["Ni", "2d", "1/3", "2/3", 0.0669], ["Ni", "2d", "1/3", "2/3", 0.5723], ["Ni", "6g", 0.0343, 0.3578, 0.195], ["Ni", "6g", 0.0376, 0.7025, 0.6976], ["Ni", "6g", 0.0608, 0.6923, 0.9034], ["Ni", "6g", 0.0772, 0.4103, 0.4043], ["Si", "2c", 0, 0, 0.2071], ["Si", "2d", "1/3", "2/3", 0.2743], ["Si", "2d", "1/3", "2/3", 0.7756], ["Si", "3e", 0.3512, 0, 0], ["Si", "3f", 0.6814, 0, 0.5]], "relaxed_in": "optB86b-vdW", "starting_structure": "a measured one from the Crystallography Open Database"}, "values": {"bulk_modulus_in_GPa": null, "shear_modulus_in_GPa": null, "Young's_modulus_in_GPa": null}, "notes_on_the_results": {"notes": ["Stiffness: no result. A strained cell's calculation didn't finish."]}, "run_times": {"this_calculation": ["The learned potential PET-OMat, finite-difference Hessian to precondition DFT's relaxation (43 atoms): 42 s on 4 vCPUs (AMD EPYC).", "VASP, optB86b-vdW relaxation in a fixed cell for the elastic constants, unfinished (43 atoms, 405 k-points): 16 h on 32 vCPUs (AMD EPYC).", "Together these used 500 vCPU-hours."]}}